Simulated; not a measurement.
{"material": "amorphous SiO₂/largely crystalline HfO₂ with an oxide layer of 75% Ca and 25% W", "family": "dipole layers between amorphous silica and largely crystalline hafnia", "design": {"dopant": "W", "codopant": "Ca", "share": 75}, "added_cations_1e14_per_cm2": {"Ca": 5.44, "W": 1.81}, "method": "Learned potentials made this structure. NEP89 quenched the two films, and PET-MAD relaxed them, and then, with every mass set to 25 u, melted the middle of the stack at 5000 K, held it at 3200 K for 4.5 ps, cooled it to 1400 K in 9 ps and then to 100 K, and relaxed it. r²SCAN at 500 eV (PAW, Γ point, dipole correction) then relaxed it for up to 12 steps, towards 0.12 eV/Å. Atoms tagged 0 stayed where the potentials put them, and those tagged 2 moved as one body. The undoped stacks' and crystalline oxides' values were calculated beforehand in the DFT code, with the same PAW files. A threshold shift is the vacuum step of a blank, which is the same stack with a layer of HfO₂, less this stack's.", "check_against_measurements": "This method missed its check: for six elements, differences between mean shifts were 0.32 V off, where 0.25 was allowed and predicting no change gives 0.44. That supports a large change's direction, and not its size. The other quantities are unchecked. No measured shift was compared for Ca. No measured shift was compared for W.", "limits": "There is no silicon channel, gate metal or fixed charge, and the layer was put at the interface by hand. The potentials have no explicit long-range electrostatics. PET-MAD's energies favour large dipoles more than r²SCAN's do, so it probably exaggerates differences between layers. The slab's free faces can set its gap. The melt's height is fixed by an assumed volume for each oxide, which the added thickness mostly repeats.", "note": "This is one small glass. Its step scatters from glass to glass by 0.6 to 1.2 V, depending on the layer, so only the mean of many is a prediction. A state's shares are as the DFT code divides it among the atoms, and another division would give other shares.", "zero_of_the_shifts": "The blank only adds HfO₂ to HfO₂, which should shift nothing, yet its vacuum step lies 0.26 ± 0.05 V from that of the stack with no layer, for an unknown cause. So the zero of these shifts is unsure by about that much, and those from the blank were mostly more negative than the measured ones.", "threshold_shift_of_all_cells_V": {"mean": -0.67, "standard_error": 0.084, "cells": 128, "mean_from_the_stack_with_no_layer": -0.406}, "r2SCAN": {"vacuum_step_hafnia_less_silica_eV": 0.677, "slab_gap_eV": 2.959, "highest_filled_state_shares": {"Si": 0.0, "O": 0.94, "Hf": 0.04, "Ca": 0.02, "W": 0.0}, "lowest_empty_state_shares": {"Si": 0.0, "O": 0.4, "Hf": 0.05, "Ca": 0.02, "W": 0.52}, "threshold_shift_V": -2.157, "largest_force_left_eV_per_angstrom": 1.01, "dopants": {"Ca": {"effective_coordination_number": 4.24, "oxygen_bond_angstrom": 2.305, "share_of_its_oxygens_on_Si": 0.29, "share_of_its_oxygens_on_Hf": 0.67}, "W": {"effective_coordination_number": 4.26, "oxygen_bond_angstrom": 1.831, "share_of_its_oxygens_on_Si": 0.0, "share_of_its_oxygens_on_Hf": 0.78}}, "Si_O_Si_bridges": 45, "oxygens_on_one_Si": 6, "O_O_bonds": 0}, "structure_from_the_learned_potentials": {"cell_angstrom": [10.5, 10.5, 29.0], "elements": "Si O Si O O O O O O Si O O Si O O O Si O O O Si O O O Si O O O O O Si O Si Si Si Si Si Si O O O O O Si Si O O O Si O O Si O Si Si O O Si O Si O O O O Si O O O O O Si O O Hf O O O O O O O O Hf Hf O Hf O O Hf O O O O O O O O O Hf Hf Hf Hf Hf Hf Hf O Hf O O O O O Hf Hf Hf Hf O O O Hf O O O Hf O O O Hf O O O O O Hf Hf O O O O Hf O Hf O O Ca O Ca O O Ca Ca O O O W O O O W Ca Ca O O O", "tags": "00101001100001000111111100000101000011100011011011010110011001000110111021122122111211212121211222121211122111121121221122221122221212211212122111111111111111111111", "positions_angstrom": [[4.132, 8.754, 5.82], [2.688, 8.373, 5.119], [0.12, 0.77, 13.463], [7.721, 10.191, 6.182], [9.514, 10.083, 13.329], [3.812, 10.216, 6.428], [1.936, 1.716, 5.939], [4.303, 2.619, 10.177], [6.067, 9.48, 10.852], [5.612, 3.394, 6.532], [0.353, 2.418, 8.029], [10.269, 0.332, 6.535], [8.254, 7.881, 8.356], [9.422, 2.929, 10.195], [8.756, 3.938, 7.791], [3.432, 5.638, 8.239], [9.342, 2.672, 8.622], [2.366, 1.026, 10.706], [3.152, 5.484, 11.436], [6.56, 3.658, 10.722], [6.753, 7.999, 11.068], [5.501, 6.968, 11.378], [8.429, 3.67, 12.481], [1.371, 6.126, 9.73], [0.407, 1.832, 6.49], [3.043, 1.366, 8.208], [9.001, 9.326, 8.339], [4.945, 4.82, 6.109], [0.233, 7.231, 5.44], [0.502, 4.482, 11.673], [9.237, 6.753, 5.879], [3.391, 7.75, 9.912], [8.638, 3.799, 6.164], [2.546, 6.866, 8.864], [3.883, 5.871, 6.684], [1.753, 7.31, 5.966], [1.753, 4.861, 10.687], [6.907, 3.12, 12.234], [6.423, 1.263, 9.652], [9.83, 2.774, 5.663], [2.514, 5.866, 5.788], [5.71, 3.415, 8.137], [2.944, 2.588, 12.942], [2.795, 1.138, 12.322], [7.04, 8.724, 5.963], [7.82, 8.221, 12.286], [1.583, 0.165, 12.948], [8.46, 1.379, 8.144], [5.792, 2.761, 9.609], [10.41, 2.035, 12.487], [4.424, 7.41, 6.709], [9.083, 9.247, 11.961], [5.634, 8.903, 5.158], [3.867, 7.036, 11.37], [9.829, 3.324, 11.72], [9.16, 6.843, 7.502], [8.917, 5.226, 5.451], [2.875, 2.159, 9.623], [10.329, 8.577, 11.292], [3.354, 1.25, 6.64], [6.888, 8.104, 7.484], [2.013, 3.522, 9.808], [7.098, 3.296, 5.867], [4.581, 2.198, 6.128], [8.854, 0.055, 7.294], [6.748, 1.446, 12.218], [8.446, 10.429, 10.981], [1.863, 7.658, 7.586], [9.21, 8.101, 15.795], [7.673, 7.47, 9.816], [6.897, 0.39, 10.934], [8.114, 7.74, 5.216], [9.209, 1.547, 23.827], [8.813, 10.432, 19.601], [1.66, 6.454, 17.406], [6.4, 1.544, 23.877], [9.21, 5.049, 23.825], [4.572, 8.273, 16.55], [1.47, 3.295, 22.066], [3.965, 8.545, 23.828], [0.275, 8.406, 19.084], [2.506, 5.003, 20.286], [5.632, 3.6, 16.536], [0.004, 10.294, 23.454], [5.682, 5.51, 15.952], [6.775, 3.404, 19.701], [3.96, 1.552, 23.823], [7.796, 1.585, 20.206], [7.837, 1.546, 22.354], [4.152, 4.259, 17.667], [4.001, 6.794, 21.868], [2.803, 1.323, 20.277], [9.216, 8.547, 23.828], [5.298, 4.725, 20.022], [3.475, 10.369, 18.215], [3.957, 5.049, 23.829], [6.399, 5.045, 23.878], [3.995, 3.302, 21.868], [8.89, 6.746, 19.536], [5.254, 6.796, 23.454], [10.098, 9.933, 16.202], [2.589, 5.047, 22.352], [3.519, 3.392, 19.537], [1.722, 6.855, 19.474], [5.378, 6.86, 19.951], [6.72, 3.296, 22.064], [0.007, 6.796, 23.45], [3.779, 6.836, 18.778], [0.098, 5.703, 19.728], [1.927, 2.966, 18.422], [3.129, 6.346, 15.035], [9.246, 3.294, 21.87], [3.894, 6.235, 16.816], [4.819, 1.692, 14.177], [7.837, 5.046, 22.354], [4.634, 0.091, 19.789], [9.249, 10.294, 21.87], [1.15, 5.046, 23.875], [0.032, 0.892, 19.743], [1.562, 10.2, 19.234], [1.15, 1.545, 23.881], [6.406, 8.547, 23.88], [6.723, 10.295, 22.062], [5.249, 3.296, 23.452], [8.017, 4.986, 20.267], [0.156, 5.666, 15.067], [6.725, 6.797, 22.067], [5.257, 10.294, 23.452], [1.473, 10.296, 22.066], [4.0, 10.292, 21.871], [2.495, 8.642, 20.274], [9.25, 6.797, 21.868], [5.38, 8.792, 20.197], [2.592, 8.547, 22.354], [2.586, 1.546, 22.355], [6.623, 9.459, 15.596], [7.125, 3.531, 17.792], [1.476, 6.798, 22.06], [6.046, 10.362, 18.133], [10.5, 3.294, 23.454], [5.178, 2.094, 19.48], [7.842, 8.546, 22.355], [1.156, 8.544, 23.877], [8.234, 8.578, 20.248], [0.222, 3.391, 19.884], [3.174, 7.96, 12.435], [2.212, 1.816, 16.566], [6.911, 6.844, 18.68], [3.875, 0.197, 15.405], [3.634, 4.654, 13.727], [1.798, 9.19, 11.047], [1.072, 0.04, 17.326], [5.961, 1.567, 15.825], [1.064, 8.44, 15.68], [5.284, 10.021, 16.556], [3.909, 3.05, 15.302], [4.148, 0.372, 12.696], [9.335, 6.318, 17.503], [0.139, 6.864, 16.285], [7.252, 7.222, 16.5], [3.011, 8.587, 14.604], [0.184, 1.074, 15.028], [5.835, 3.46, 13.389], [8.834, 10.289, 17.635]]}, "structure_after_r2SCAN": {"cell_angstrom": [10.5, 10.5, 29.0], "elements": "Si O Si O O O O O O Si O O Si O O O Si O O O Si O O O Si O O O O O Si O Si Si Si Si Si Si O O O O O Si Si O O O Si O O Si O Si Si O O Si O Si O O O O Si O O O O O Si O O Hf O O O O O O O O Hf Hf O Hf O O Hf O O O O O O O O O Hf Hf Hf Hf Hf Hf Hf O Hf O O O O O Hf Hf Hf Hf O O O Hf O O O Hf O O O Hf O O O O O Hf Hf O O O O Hf O Hf O O Ca O Ca O O Ca Ca O O O W O O O W Ca Ca O O O", "tags": "00101001100001000111111100000101000011100011011011010110011001000110111021122122111211212121211222121211122111121121221122221122221212211212122111111111111111111111", "positions_angstrom": [[4.132, 8.754, 5.82], [2.688, 8.373, 5.119], [0.13, 0.764, 13.495], [7.721, 10.191, 6.182], [9.625, 10.054, 13.161], [3.812, 10.216, 6.428], [1.936, 1.716, 5.939], [4.334, 2.65, 10.171], [6.097, 9.489, 10.92], [5.612, 3.394, 6.532], [0.353, 2.418, 8.029], [10.269, 0.332, 6.535], [8.254, 7.881, 8.356], [9.46, 2.879, 10.196], [8.756, 3.938, 7.791], [3.432, 5.638, 8.239], [9.342, 2.672, 8.622], [2.423, 1.091, 10.782], [3.151, 5.511, 11.462], [6.657, 3.651, 10.622], [6.79, 7.998, 11.072], [5.539, 6.962, 11.343], [8.499, 3.788, 12.429], [1.382, 6.089, 9.704], [0.407, 1.832, 6.49], [3.043, 1.366, 8.208], [9.001, 9.326, 8.339], [4.945, 4.82, 6.109], [0.233, 7.231, 5.44], [0.53, 4.489, 11.652], [9.237, 6.753, 5.879], [3.376, 7.741, 9.938], [8.638, 3.799, 6.164], [2.546, 6.866, 8.864], [3.883, 5.871, 6.684], [1.753, 7.31, 5.966], [1.795, 4.856, 10.688], [7.016, 3.166, 12.144], [6.398, 1.22, 9.616], [9.83, 2.774, 5.663], [2.514, 5.866, 5.788], [5.71, 3.415, 8.137], [2.782, 2.865, 12.9], [2.806, 1.37, 12.419], [7.04, 8.724, 5.963], [7.931, 8.203, 12.214], [1.665, 0.303, 13.035], [8.46, 1.379, 8.144], [5.817, 2.738, 9.592], [10.39, 2.06, 12.552], [4.424, 7.41, 6.709], [9.184, 9.232, 11.82], [5.634, 8.903, 5.158], [3.905, 7.026, 11.389], [9.877, 3.324, 11.71], [9.16, 6.843, 7.502], [8.917, 5.226, 5.451], [2.905, 2.165, 9.642], [10.425, 8.579, 11.114], [3.354, 1.25, 6.64], [6.888, 8.104, 7.484], [2.044, 3.532, 9.782], [7.098, 3.296, 5.867], [4.581, 2.198, 6.128], [8.854, 0.055, 7.294], [6.91, 1.49, 12.136], [8.484, 10.384, 10.854], [1.863, 7.658, 7.586], [9.859, 8.214, 15.937], [7.665, 7.458, 9.792], [6.956, 0.391, 10.9], [8.114, 7.74, 5.216], [9.927, 1.796, 23.954], [9.44, 10.678, 19.784], [2.348, 6.509, 17.51], [7.118, 1.794, 24.004], [9.928, 5.299, 23.951], [5.309, 8.397, 16.623], [2.188, 3.545, 22.192], [4.683, 8.795, 23.955], [1.053, 8.587, 18.866], [3.25, 5.283, 20.406], [6.296, 3.765, 16.595], [0.722, 10.543, 23.58], [6.338, 5.674, 16.075], [7.447, 3.646, 19.791], [4.678, 1.801, 23.95], [8.496, 1.87, 20.324], [8.555, 1.796, 22.481], [4.813, 4.314, 17.744], [4.719, 7.044, 21.995], [3.506, 1.568, 20.392], [9.934, 8.797, 23.954], [5.988, 4.972, 20.089], [4.059, 10.611, 18.305], [4.675, 5.299, 23.955], [7.117, 5.294, 24.005], [4.713, 3.552, 21.995], [9.556, 6.947, 19.67], [5.972, 7.046, 23.581], [10.654, 10.067, 16.448], [3.307, 5.297, 22.479], [4.197, 3.622, 19.7], [2.447, 7.052, 19.561], [6.035, 7.12, 20.069], [7.438, 3.546, 22.191], [0.725, 7.046, 23.576], [4.481, 7.058, 18.828], [0.803, 5.968, 19.848], [2.576, 3.274, 18.629], [3.734, 6.528, 15.149], [9.964, 3.544, 21.997], [4.55, 6.361, 16.895], [5.07, 1.938, 14.253], [8.555, 5.296, 22.48], [5.259, 0.346, 19.889], [9.967, 10.544, 21.997], [1.868, 5.296, 24.002], [0.698, 1.035, 19.831], [2.189, 10.36, 19.243], [1.868, 1.795, 24.008], [7.124, 8.797, 24.006], [7.441, 10.545, 22.188], [5.968, 3.546, 23.578], [8.735, 5.19, 20.362], [0.878, 5.86, 15.155], [7.443, 7.047, 22.194], [5.975, 10.544, 23.579], [2.191, 10.546, 22.192], [4.718, 10.542, 21.998], [3.121, 8.863, 20.372], [9.968, 7.047, 21.994], [6.063, 9.057, 20.272], [3.31, 8.797, 22.481], [3.304, 1.796, 22.481], [7.322, 9.708, 15.65], [7.747, 3.711, 17.855], [2.194, 7.048, 22.186], [6.606, 10.608, 18.152], [11.218, 3.544, 23.581], [5.879, 2.309, 19.626], [8.56, 8.796, 22.482], [1.875, 8.794, 24.004], [8.972, 8.791, 20.378], [0.844, 3.635, 20.015], [3.288, 7.975, 12.488], [2.998, 2.015, 16.891], [7.599, 7.073, 18.816], [4.466, 0.285, 15.492], [3.227, 4.819, 14.016], [1.914, 9.276, 11.228], [1.642, 0.413, 17.367], [6.431, 1.867, 15.723], [1.714, 8.608, 15.888], [5.921, 10.144, 16.577], [4.153, 3.245, 15.333], [4.2, 0.681, 12.812], [10.022, 6.437, 17.631], [0.825, 7.024, 16.442], [7.901, 7.36, 16.626], [3.537, 8.714, 14.631], [0.102, 1.035, 15.064], [5.99, 3.556, 13.297], [9.379, 10.423, 17.848]]}, "run_times": ["melt and quench of 2 cells with the learned potential PET-MAD, 64 runs (164 atoms): 2,000 to 4,723 s each on 4 vCPUs (AMD EPYC, Intel Xeon).", "r²SCAN relaxation, 128 runs (164 atoms): 108 to 701 s each on 16 vCPUs (AMD EPYC, Intel Xeon).", "HSE06 single point, 4 runs (164 atoms): 412 to 460 s each on 16 vCPUs (AMD EPYC)."]}